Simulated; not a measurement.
{"formula": "Ti4CrCo3", "space_group": "P4/mmm", "property": "magnetic ground state among collinear orders", "method": {"name": "r²SCAN", "program": "dft", "known_error": "On metals of V to Ni other than oxides and halides in our tests, it told rightly whether a magnet has a net moment or is an antiferromagnet in 82 of 96, made strong magnets' net moments 14% too large on average, and gave moments to 13 of 22 that have no magnetic order. Its competing phases and elements may have used one too. Put on one zero, their energies agreed within 0.13 meV per atom in nine of ten, but about one magnetic run in fifty ended in another state."}, "notes": ["The moments are spins alone, and a site's is that within a sphere whose radius is about 0.4 of its atom's shortest bond.", "A label such as Ti1 counts that element's sites, in the structure's order.", "The polarisation is averaged over about 0.1 eV.", "Moments that are too large can reverse the polarisation's sign, as they do in iron.", "r²SCAN puts the magnetic metals Cr, Fe and Co too low in energy beside many of their compounds, so one that has been made can seem unstable, most of all where that element is among its competing phases.", "In our tests r²SCAN made most magnetic metals' net moments too large, a few by over half. A weak moment can be several times too large, and even a large one may not be real."], "caution": "Some of these results are doubtful; see the notes after them.", "values": {"magnetic_order": "ferrimagnetic", "kind_of_order_is_decided_in_this_method": true, "net_moment_μB_per_formula_unit": 1.02, "magnetisation_T": 0.11, "site_moments_μB": {"Ti1": 0.18, "Ti2": -0.32, "Cr": -1.9, "Co1": 1.42, "Co2": 1.27}, "spin_polarisation_at_fermi_level_percent": 63, "list_of_orders": [{"order": "the ground state's order (spins opposed in none of the Co1–Co2 pairs at 2.97 Å, none of the Cr–Cr pairs at 2.99 Å, all of the Co2–Cr pairs at 3.10 Å and all of the Co1–Cr pairs at 6.08 Å)", "energy_meV_per_magnetic_atom": -6.2}, {"order": "parallel spins", "energy_meV_per_magnetic_atom": 0}, {"order": "spins opposed in half of the Co1–Co2 pairs at 2.97 Å, none of the Cr–Cr pairs at 2.99 Å, half of the Co2–Cr pairs at 3.10 Å and none of the Co1–Cr pairs at 6.08 Å", "energy_meV_per_magnetic_atom": 21}, {"order": "spins opposed in all of the Co1–Co2 pairs at 2.97 Å, none of the Cr–Cr pairs at 2.99 Å, all of the Co2–Cr pairs at 3.10 Å and none of the Co1–Cr pairs at 6.08 Å", "energy_meV_per_magnetic_atom": 37}]}, "structure": {"cell": {"a": 2.991, "c": 12.133}, "sites": [["Ti", "2g", 0, 0, 0.1293], ["Ti", "2g", 0, 0, 0.3765], ["Cr", "1c", 0.5, 0.5, 0], ["Co", "1d", 0.5, 0.5, 0.5], ["Co", "2h", 0.5, 0.5, 0.2559]], "relaxed_in": "r²SCAN", "starting_structure": "a calculated one from the Alexandria database"}, "ground_state": {"method": "r²SCAN", "program": "dft", "energy_above_hull_meV_per_atom": 18}, "notes_on_the_results": {"notes": ["By their coarse meshes of k-points, the list's energies can be several meV off.", "Spins are parallel out to 2.99 Å, and opposed in all of the Co2–Cr pairs at 3.11 Å and in none of the Co1–Co2 pairs at 4.21 Å.", "This is the lowest state found from 23 collinear starts. The list's distances and energies, per Cr or Co atom, are from rougher runs with fewer k-points, on the structure relaxed from parallel spins. With the two compared states relaxed and with the full k-points, this state lies 6.2 meV per Cr or Co atom below parallel spins. The list leaves out further states, from +26 up."]}}